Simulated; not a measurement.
{"formula": "SCl2", "space_group": "P2_12_12_1", "property": "band gap under pressure", "method": {"name": "r²SCAN+rVV10, from cells of slightly less and more volume with the shape and atoms relaxed, at 0 K", "program": "dft", "known_error": "In our tests of r²SCAN on nine mostly stiff crystals without moments, the gap's dE/d ln V was on average 1.0 eV from the measured one and its dE/dP 7 meV per GPa, though a soft crystal's error per GPa can be many times that."}, "notes": ["Its molecules, chains or layers are only weakly bound to one another, so the modulus, and any slope per GPa, is rough.", "The remaining notes are on the crystal's structure and ground state.", "In a crystal of molecules, the gap in r²SCAN+rVV10 was typically 35 to 45% narrower than by G₀W₀ in our tests."], "caution": "Some of these results are doubtful; see the notes after them.", "structure": {"cell": {"a": 3.935, "b": 9.08, "c": 16.913}, "sites": [["S", "4a", 0.1292, 0.2088, 0.3552], ["S", "4a", 0.2342, 0.3031, 0.8096], ["Cl", "4a", 0.0227, 0.52, 0.0917], ["Cl", "4a", 0.0288, 0.2974, 0.921], ["Cl", "4a", 0.0585, 0.4982, 0.7669], ["Cl", "4a", 0.0684, 0.8646, 0.0734]], "relaxed_in": "r²SCAN+rVV10", "starting_structure": "a calculated one from the Materials Project"}, "values": {"gap_slope_with_pressure_meV_per_GPa": -10.0, "gap_slope_with_log_volume_eV": 0.11, "least_direct_gap_slope_with_log_volume_eV": 0.12, "hydrostatic_bulk_modulus_GPa": 11.3}, "ground_state": {"method": "r²SCAN+rVV10", "program": "dft", "energy_above_hull_meV_per_atom": 61, "band_gap_eV": 2.24, "magnetic_order": "none"}, "notes_on_the_results": {"notes": ["With 2% less and more volume (steps of 0.02 in ln V), and the shape and atoms relaxed, the pressure changes by +0.24 and −0.21 GPa, which is a bulk modulus of 11.3 GPa. Each 1% of volume changes a by 0.47%, b by 0.29% and c by 0.23%.", "The r²SCAN+rVV10 gap changes by −1 meV when squeezed and by +3 meV when stretched, so dE/d ln V is 0.11 eV and dE/dP is −10.0 meV per GPa. The two sides differ, so that slope is rough.", "The least direct gap changes by −1 meV when squeezed and by +4 meV when stretched, so its dE/d ln V is 0.12 eV and its dE/dP is −10.6 meV per GPa. The two sides differ, so that slope is rough.", "A slope of under 1 eV in the volume is within the method's error, so even its sign is unsure.", "The remaining notes are on the crystal's structure and ground state.", "The crystal's relaxation moved far from the starting structure."]}, "run_times": {"this_property": ["r²SCAN+rVV10 relaxation in a fixed cell, 8 runs (24 atoms, 72 k-points): from 20 s (1 step) to 76 s (5 steps) on 16 vCPUs, summing to 5.5 min.", "r²SCAN+rVV10 single point with band energies, 3 runs (24 atoms, 16 k-points, bands at 46 k-points): 20 to 45 s each on 16 vCPUs (Intel Xeon), summing to 89 s.", "Together these used 1.8 vCPU-hours."]}}